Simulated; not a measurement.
{"formula": "C13H14Co", "space_group": "Pc", "property": "relaxed structure and formation energy", "method": {"name": "r²SCAN+rVV10", "program": "dft", "known_error": "On molecular and organic crystals with hydrogen in our tests, none with a Hubbard U, it put 14 formation energies 0.1 eV per atom below their measured enthalpies, and made volumes 5% too small, on average. Its competing phases and elements may have used any of our builds. Put on one zero, their energies agreed within 0.13 meV per atom in nine of ten, but about one magnetic run in fifty ended in another state."}, "notes": ["The hull is built from a list of measured and predicted phases of these elements, in the same method. Most of those were relaxed by a learned potential and then loosely by DFT, which in a few left the potential's cell as it was.", "In our tests the cohesive energies of 22 transition metals missed by 0.4 eV per atom on average, and a compound carries its elements' errors in proportion.", "The formation energy leaves out zero-point energy, which matters with so much hydrogen.", "The cohesive energy is relative to free atoms, and not to free molecules.", "An organic compound can lie far above the hull and still keep, since its bonds change only over high barriers.", "The groups are judged by their atoms' distances, and leave out bonds to metals.", "A label such as C1 counts that element's sites, in the structure's order.", "Our list of phases has no other structure of this formula, so none was compared.", "Its gap is called direct or indirect in the zone of the magnetic cell, which is twice as large as the crystal's primitive cell and folds its bands.", "Without a U, the gap in r²SCAN+rVV10 of a compound with moments on an open d shell can be several times too narrow.", "r²SCAN+rVV10 can choose the wrong magnetic order, or give one to a crystal that really has none."], "structure": {"cell": {"a": 6.131, "b": 7.153, "c": 11.11, "beta": 111.01}, "sites": [["Co", "2a", 0.0002, 0.1213, 0.0001], ["C", "2a", 0.0398, 0.3614, 0.8986], ["C", "2a", 0.0448, 0.1566, 0.456], ["C", "2a", 0.0901, 0.3951, 0.0331], ["C", "2a", 0.0921, 0.0563, 0.6612], ["C", "2a", 0.2665, 0.0709, 0.5072], ["C", "2a", 0.29, 0.0055, 0.1307], ["C", "2a", 0.3198, 0.4524, 0.1311], ["C", "2a", 0.4157, 0.3186, 0.2463], ["C", "2a", 0.4869, 0.125, 0.2132], ["C", "2a", 0.7077, 0.2962, 0.944], ["C", "2a", 0.8099, 0.2905, 0.8456], ["C", "2a", 0.8773, 0.3665, 0.0577], ["C", "2a", 0.938, 0.1499, 0.5522], ["H", "2a", 0.0603, 0.0254, 0.7487], ["H", "2a", 0.1629, 0.3728, 0.8496], ["H", "2a", 0.286, 0.3023, 0.2924], ["H", "2a", 0.2998, 0.4087, 0.6677], ["H", "2a", 0.3891, 0.0499, 0.4587], ["H", "2a", 0.4477, 0.4681, 0.0838], ["H", "2a", 0.5685, 0.3838, 0.3183], ["H", "2a", 0.5792, 0.0518, 0.3039], ["H", "2a", 0.5316, 0.2541, 0.9315], ["H", "2a", 0.6141, 0.1408, 0.1653], ["H", "2a", 0.7215, 0.2449, 0.7473], ["H", "2a", 0.7701, 0.2093, 0.5418], ["H", "2a", 0.8584, 0.3856, 0.1501], ["H", "2a", 0.9694, 0.2229, 0.3628]], "relaxed_in": "r²SCAN+rVV10", "before_relaxation": {"source": "a measured one from the Crystallography Open Database", "space_group": "Pc", "cell": {"a": 6.278, "b": 7.28, "c": 11.409, "beta": 111.37}, "sites": [["Co", "2a", 0, 0.1216, 0], ["C", "2a", 0.0414, 0.3587, 0.9025], ["C", "2a", 0.0487, 0.1551, 0.4604], ["C", "2a", 0.0893, 0.3927, 0.0331], ["C", "2a", 0.0926, 0.0533, 0.6587], ["C", "2a", 0.2628, 0.0676, 0.5094], ["C", "2a", 0.2864, 0.0065, 0.1303], ["C", "2a", 0.3149, 0.449, 0.1302], ["C", "2a", 0.4084, 0.3166, 0.2437], ["C", "2a", 0.4799, 0.1263, 0.2121], ["C", "2a", 0.7135, 0.299, 0.9429], ["C", "2a", 0.8152, 0.2934, 0.8479], ["C", "2a", 0.8805, 0.3657, 0.0553], ["C", "2a", 0.9445, 0.1475, 0.5526], ["H", "2a", 0.0686, 0.033, 0.7353], ["H", "2a", 0.1445, 0.3769, 0.8599], ["H", "2a", 0.2896, 0.2999, 0.2808], ["H", "2a", 0.298, 0.4273, 0.6619], ["H", "2a", 0.3719, 0.059, 0.4698], ["H", "2a", 0.429, 0.4584, 0.0892], ["H", "2a", 0.5424, 0.3747, 0.3085], ["H", "2a", 0.561, 0.0604, 0.2919], ["H", "2a", 0.5615, 0.264, 0.9318], ["H", "2a", 0.5897, 0.1437, 0.169], ["H", "2a", 0.7424, 0.2529, 0.7635], ["H", "2a", 0.7997, 0.1976, 0.5438], ["H", "2a", 0.8584, 0.3887, 0.132], ["H", "2a", 0.9843, 0.2101, 0.3796]]}}, "values": {"formation_energy_eV_per_atom": 0.007, "energy_above_hull_meV_per_atom": 168, "cohesive_energy_eV_per_atom": 4.92, "band_gap_eV": 0.85, "gap_is_direct": true, "least_direct_gap_eV": 0.85, "density_g_per_cm3": 1.67, "volume_Å3_per_atom": 8.12, "magnetic_order": "antiferromagnetic", "kind_of_order_is_decided_in_this_method": true, "net_moment_μB_per_formula_unit": 0.0, "covalent_groups_of_non_metals_per_formula_unit": {"C13H14": 1}, "dimensions_of_bonding": 0, "is_polar": true, "nearest_neighbours_Å": {"C–H": 1.08, "C–C": 1.41, "Co–C": 2.02}, "neighbours": {"Co": "10 C at 2.02 to 2.12 Å", "C1, C2, C4, C5, C10, C11, C12 and C13": "1 H at 1.08 Å, 2 C at 1.41 to 1.44 Å (C–C–C 108°) and 1 Co at 2.08 to 2.12 Å", "C3 and C6": "3 C at 1.43 to 1.50 Å and 1 Co at 2.02 to 2.03 Å", "C7, C8 and C9": "2 H at 1.09 to 1.10 Å (106° apart) and 2 C at 1.50 to 1.54 Å (C–C–C 114 to 115°)", "H1, H2, H3, H4, H5, H6, H7, H8, H9, H10, H11, H12, H13 and H14": "1 C at 1.08 to 1.10 Å"}, "lowest_mixture_of_other_formulas": [{"formula": "CH4", "space_group": "I-43m", "share_of_atoms": 0.625, "formation_energy_eV_per_atom": -0.258, "structure_is_from": "the Materials Project"}, {"formula": "C", "share_of_atoms": 0.339}, {"formula": "Co", "share_of_atoms": 0.036}], "energy_above_that_mixture_meV_per_atom": 168}, "measured": ["Measured at 173 K: a = 6.278 Å, b = 7.280 Å, c = 11.409 Å and β = 111.37° (Mayer et al., Organometallics, 2008; COD 4070677). The relaxed volume is 6.3% smaller. In the measured cell, the relaxed fractional coordinates put every atom but H within 0.05 Å of its measured place, and every H within 0.21 Å. A measured place of H is often rough, above all where it was found with X-rays, which hardly see H and put it too near the atom that it is bonded to."], "notes_on_the_results": {"notes": ["DFT reaches this structure both by itself and after a learned potential has taken the relaxation's first steps. No distortion of lower symmetry was looked for, except any that an order of spins or orbitals brings, so the crystal may be unstable against one.", "Its volume ends 6% smaller than in the measured structure from which it began. The calculation leaves out thermal and zero-point expansion.", "The strongest bonds, judged by their lengths, form separate CoC₁₃H₁₄ groups, and the shortest contact between those is H–H at 2.28 Å. Between atoms other than H it is C–C at 3.31 Å.", "The formation energy is relative to ferromagnetic fcc Co (lower in r²SCAN+rVV10 than its usual form), graphite and H₂ molecules."]}, "run_times": {"relaxation_and_ground_state": ["The learned potential PET-OMat, first guess at the structure, which DFT may not use (56 atoms): 33 s on 4 vCPUs (AMD EPYC).", "r²SCAN+rVV10 single point, 23 runs: from 8 s (56 atoms, 30 k-points, light settings) to 39 s (56 atoms, 96 k-points, spin-polarised) on 16 vCPUs (AMD EPYC), summing to 7.6 min.", "r²SCAN+rVV10 relaxation, 5 runs (spin-polarised): from 25 s (56 atoms, 40 k-points, 2 steps) to 84 s (56 atoms, 36 k-points, 13 steps) on 16 vCPUs (AMD EPYC), summing to 4.1 min.", "r²SCAN+rVV10 single point with band energies, 2 runs (112 atoms, 45 k-points, spin-polarised): 72 s (bands at 14 k-points) and 2.5 min (bands at 46 k-points) on 16 vCPUs (AMD EPYC).", "Together these used 4.1 vCPU-hours."]}}